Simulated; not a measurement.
{"formula": "KNa4I5", "space_group": "Immm", "property": "refractive index and optical absorption", "method": {"name": "r²SCAN+rVV10 by independent particles, moved to HSE06's gap, without excitons, local fields, phonons or spin–orbit coupling", "program": "dft", "known_error": "In our tests on 54 crystals with direct gaps over 1.2 eV, it missed the refractive index measured below the gap by 3% on average, while Abbe numbers were about a quarter too high, and absorption near the edge was often only half the measured."}, "notes": ["The onsets rest on HSE06's gap, which is too narrow in such halides, and leave out excitons, which lower a real edge and so take back part of that error. In our tests on five, that gap lay from 1.5 eV under the measured edge of absorption to 0.3 above it.", "The remaining notes are on the crystal's structure and ground state.", "The gap of a halide in r²SCAN+rVV10 is typically 25 to 35% too narrow, by our tests.", "With spin–orbit coupling a gap in r²SCAN+rVV10 is usually too narrow, so it needn't be nearer the real one than the gap without."], "caution": "Some of these results are doubtful; see the notes after them.", "values": {"refractive_index_at_long_wavelengths": 1.82, "electronic_permittivity": 3.32, "refractive_index_at_589_nm": 1.87, "birefringence_at_long_wavelengths": 0.001, "birefringence_at_589_nm": 0.002, "abbe_number": 25, "onset_of_direct_absorption_at_1_per_μm_eV": 4.73, "onset_above_band_gap_eV": 0.04, "onset_of_direct_absorption_at_10_per_μm_eV": 5.64, "direct_absorption_at_589_nm_per_μm": 0, "efficiency_of_an_ideal_solar_cell_0.5_μm_thick_by_direct_absorption_percent": 0.0}, "structure": {"cell": {"a": 4.584, "b": 6.582, "c": 23.106}, "sites": [["K", "2a", 0, 0, 0], ["Na", "4i", 0, 0, 0.2046], ["Na", "4i", 0, 0, 0.3982], ["I", "2d", 0.5, 0, 0.5], ["I", "4j", 0.5, 0, 0.1098], ["I", "4j", 0.5, 0, 0.3013]], "relaxed_in": "r²SCAN+rVV10", "starting_structure": "a calculated one from the Alexandria database"}, "ground_state": {"method": "r²SCAN+rVV10", "program": "dft", "energy_above_hull_meV_per_atom": 13, "magnetic_order": "none"}, "notes_on_the_results": {"notes": ["Every transition is moved up by 0.34 eV, which makes the least direct gap 4.70 eV, as in HSE06. That is also its band gap.", "The transition across r²SCAN+rVV10's least direct gap, at Γ, is allowed: its Kane energy 2|p|²/m is 6.39 eV, as a mean over polarisations (9.1 along a, 10 along b and 0.00 along c). That is summed over the 2 transitions within about 0.03 eV of the lowest. Another strong transition lies only 0.05 eV higher, and isn't counted.", "The polarisations' onsets lie close together: their spread, from where one reaches 1 per μm to where all do, is 0.04 eV.", "Up to 12 eV, the mean ε₂, smoothed by 0.1 eV, has peaks of 8.5 at 6.9 eV and 6.2 at 8.8 eV.", "Spin–orbit coupling, which is left out, narrows the least direct gap by 0.35 eV, and may move the onsets by as much."]}, "run_times": {"this_property": ["HSE06 single point with band energies (10 atoms, 15 k-points, bands at 5 k-points): 24 s on 16 vCPUs (Intel Xeon).", "r²SCAN+rVV10 single point with independent-particle optics (10 atoms, 64 k-points, 125 bands, k·p interpolation between the k-points): 2.3 min on 4 vCPUs (Intel Xeon).", "r²SCAN+rVV10 single point with independent-particle optics (10 atoms, 64 k-points, 1 k-point for the optics, 29 empty bands): 56 s on 4 vCPUs (Intel Xeon).", "Together these used 19 vCPU-minutes."]}}